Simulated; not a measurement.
{"formula": "Y2O3", "space_group": "C2/m", "property": "point defect", "of": {"defect": "interstitial Y"}, "method": {"name": "HSE06 supercell at one k-point, with the atoms held where r²SCAN left them after a search in PBEsol, and corrected for its size", "program": "VASP 6.6.1, with our DFT code for the band gap and the permittivities, and pydefect 0.10.1 for the correction", "known_error": "This sort of defect wasn't checked systematically, but donors' levels deeper than 0.1 eV were 0.3 eV from measured ones on average, and anion vacancies' 0.5 eV."}, "notes": ["Charges from +3 to −1 were calculated, in a supercell of 75 atoms whose images lie 10.2 Å apart. There, at one mean-value k-point, away from Γ, VASP relaxed 18 defect structures with PBEsol, and then, with r²SCAN, the best at each charge that the defect held. A relaxation stops, often at its first step in the second functional, once it is predicted to gain under 4 meV more in the first or 8 meV in the second, and that gain is counted. One that runs out of steps may have up to 50 meV left. The size correction (after Kumagai and Oba) uses a static permittivity of 17 to 26 by axis.", "Each charge's spin was chosen in PBEsol, at a k-point that splits degenerate levels, so a higher one may be the true one. Only its likeliest places were calculated, so a lower one may have been missed. Only the nearest neighbours are listed, so longer bonds may be left out.", "The remaining notes are on the crystal's structure and ground state.", "A real form can lie above another if it is made at high pressure or temperature. DFT can also misrank two forms, as r²SCAN puts rutile above anatase, and hcp Co above bcc.", "The gap in r²SCAN is typically 20 to 30% too narrow, by our tests."], "caution": "Some of these results are doubtful; see the notes after them.", "structure": {"cell": {"a": 13.947, "b": 3.489, "c": 8.613, "beta": 100.2}, "sites": [["Y", "4i", 0.1353, 0, 0.4875], ["Y", "4i", 0.1906, 0, 0.137], ["Y", "4i", 0.4671, 0, 0.1866], ["O", "2a", 0, 0, 0], ["O", "4i", 0.0291, 0, 0.6569], ["O", "4i", 0.2934, 0, 0.3767], ["O", "4i", 0.3254, 0, 0.0302], ["O", "4i", 0.3724, 0, 0.7177]], "relaxed_in": "r²SCAN", "starting_structure": "a calculated one from the Materials Project"}, "values": {"host_band_gap_eV": 5.61, "stable_charges": [3, 2, 1, -1], "transition_levels": [{"charges": "+3/+2", "above_valence_band_eV": 4.59, "below_conduction_band_eV": 1.02}, {"charges": "+2/+1", "above_valence_band_eV": 5.01, "below_conduction_band_eV": 0.59}, {"charges": "+1/-1", "above_valence_band_eV": 5.36, "below_conduction_band_eV": 0.25}]}, "ground_state": {"method": "r²SCAN", "program": "our DFT code", "energy_above_hull_meV_per_atom": 34, "magnetic_order": "none"}, "notes_on_the_results": {"notes": ["VASP then ran HSE06 on five of the defect's structures and on the perfect cell, with the atoms held. Those are the states that were stable in r²SCAN or might become so, and the hybrid hasn't tested any other charge. The valence-band top is the perfect cell's highest level, moved by r²SCAN's step from its k-point to the true top, and the gap of 5.6 eV is HSE06's by our DFT code.", "As the Fermi level rises through the gap, the defect's charge goes from +3 to +2, then +1, then −1. (+3/+2) lies 4.59 eV above the valence-band top and 1.02 eV below the conduction-band bottom. (+2/+1) lies 5.01 eV above the valence-band top and 0.59 eV below the conduction-band bottom. (+1/−1) lies 5.36 eV above the valence-band top and 0.25 eV below the conduction-band bottom. It takes more than one electron at once (negative U), and there the charge 0 lies 0.21 eV higher.", "Counting from the valence-band top, the study from r²SCAN's energies, in the same gap, has (+3/+2) at 4.51 eV; (+2/+1) at 4.88 eV; (+1/−1) unsettled at 5.42 eV. Not all of that study's levels are settled.", "At a charge of +3, it has 7 O at 2.21 to 2.43 Å. At a charge of +2, with one unpaired electron and 63% of the atoms' spin on two Y, it has 7 O at 2.26 to 2.44 Å and 1 Y at 2.75 Å. At a charge of +1, with two unpaired electrons and 40% of the atoms' spin on one Y, it has 7 O at 2.32 to 2.55 Å and 2 Y at 2.78 Å. At a charge of −1, it has 6 O at 2.10 to 2.51 Å, and one Y atom has moved 1.1 Å away from it.", "HSE06 often makes so wide a gap too narrow, by a few tenths of an eV or, in the widest, by over 2 eV, so levels may lie further from one edge or both than is given, and one just inside the true gap may be missed.", "The remaining notes are on the crystal's structure and ground state.", "The crystal lies 34 meV per atom above another structure of this formula, a measured one (COD 1513300) in space group Ia-3."]}, "run_times": {"this_property": ["Our DFT code, r²SCAN single point (15 atoms, 60 k-points): 8 s on 4 vCPUs (AMD EPYC).", "Our DFT code, HSE06 single point with band energies (15 atoms, 36 k-points, bands at 3 k-points): 51 s on 16 vCPUs (AMD EPYC).", "Our DFT code, r²SCAN single point with band energies (15 atoms, 108 k-points, bands at 4 k-points): 9 s on 4 vCPUs (AMD EPYC).", "Our DFT code, r²SCAN DFPT Γ-point phonons, permittivity and Born charges with their ground state (15 atoms, 60 k-points, further k-points of its own for the field's response): 31 s on 16 vCPUs (Intel Xeon).", "pydefect, finite-size charge corrections, 23 runs: 2 to 3 s each on 4 vCPUs, summing to 52 s.", "Its runs, timed or not, include those on the perfect crystal, and the semilocal search for the defect's structures."]}}